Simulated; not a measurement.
{"formula": "YRu2Ga2C", "space_group": "P4/mmm", "property": "orbital make-up of the electronic states", "method": {"name": "r²SCAN, with Löwdin's projections of the states", "program": "our DFT code", "known_error": "In our tests on 61 crystals, our DFT code and VASP agreed within 0.05 eV on a centre and 1 point on a share nine times in ten, but another choice of orbitals often changes a share by 10 to 60% of itself, and typically moves a centre by 0.1 eV, or by 0.3 for an early metal's d and 0.7 for a metal's p."}, "notes": ["Our DFT code projects the states on free atoms' orbitals, made orthogonal by Löwdin's method, and our own script averages over energy, so counts and shares are approximate.", "A shell's centre is the mean energy of the middle 80% of its filled states, over all its element's atoms, and its marks are the means around their 10% and 90% points. Its count includes its share of the bonds, so a formally empty shell has one too.", "Energies are from the Fermi level, and states are counted down to −12 eV, or −17 for Y 4d, Ga 4s, Ga 4p and C 2p. A shell may have gaps between its marks, so its centre is a mean and needn't be a level. Weight in a distant band can pull a mark far out, and the centre too.", "Densities of states are of both spins, and are converged to about 5%, except beside narrow peaks and in dips. Those at the Fermi level are averaged over about 0.1 eV, so beside a steep edge they take in its tail.", "The rest of the states lies in shells that aren't named, such as most elements' outer s, or in no orbital, as between the atoms. Most metals' empty p shells aren't projected on, so their neighbours' counts and shares take in part of that weight.", "The d shell of Y is wide enough to take in part of the neighbours' states, so its weight in the filled states and at the Fermi level can be too high."], "values": {"filled_shells": {"Y 4d": {"electrons_per_atom": 2.0, "centre_eV": -3.03, "lower_mark_eV": -8.1, "upper_mark_eV": -0.3}, "Ru 4d": {"electrons_per_atom": 7.1, "centre_eV": -3.23, "lower_mark_eV": -6.3, "upper_mark_eV": -1.1}, "Ga 4s": {"electrons_per_atom": 1.0, "centre_eV": -7.71, "lower_mark_eV": -9.3, "upper_mark_eV": -4.0}, "Ga 4p": {"electrons_per_atom": 2.2, "centre_eV": -3.63, "lower_mark_eV": -7.5, "upper_mark_eV": -1.1}, "C 2p": {"electrons_per_atom": 3.1, "centre_eV": -5.25, "lower_mark_eV": -7.1, "upper_mark_eV": -2.6}}, "states_at_the_fermi_level_per_eV_per_atom": 0.51, "mean_states_per_eV_per_atom_in_ranges_from_the_fermi_level": {"−1.5 to 0 eV": 0.43, "−0.3 to 0 eV": 0.42, "0 to 0.3 eV": 0.48, "0 to 1.5 eV": 0.61}, "shares_at_the_fermi_level_percent": {"Ru 4d": 38, "Y 4d": 30, "Ga 4p": 18, "C 2p": 8, "Ga 4s": 2, "the rest": 4}, "states_at_the_fermi_level_per_eV_per_atom_of_its_element": {"Y 4d": 0.93, "Ru 4d": 0.58, "Ga 4s": 0.036, "Ga 4p": 0.28, "C 2p": 0.23}}, "structure": {"cell": {"a": 4.075, "c": 5.503}, "sites": [["Y", "1a", 0, 0, 0], ["Ru", "2e", 0, 0.5, 0.5], ["Ga", "2h", 0.5, 0.5, 0.2192], ["C", "1b", 0, 0, 0.5]], "relaxed_in": "r²SCAN", "starting_structure": "a calculated one from the Alexandria database"}, "ground_state": {"method": "r²SCAN", "program": "our DFT code", "energy_above_hull_meV_per_atom": 36, "magnetic_order": "none"}, "notes_on_the_results": {"notes": ["Within 1.5 eV of the Fermi level the density of states, per eV and atom and averaged over about 0.1 eV, is highest (1.16) at +1.10 eV. It stays above half of that from +0.63 to +1.33 eV. Within 1.5 eV of the Fermi level it is lowest (0.23) at −0.45 eV."]}, "run_times": {"this_property": ["Our DFT code, r²SCAN single point with density of states (6 atoms, 567 k-points, 3,072-point k-mesh for the density of states): 32 s on 4 vCPUs (AMD EPYC)."]}}